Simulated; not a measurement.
{"title": "First ligand exchange, on α-cristobalite SiO₂(101) with 4.9 single silanols per nm²: Ti(OMe)₄ monomer binds at O–H and loses OMe as MeOH", "sort": "first ligand exchange", "process": "Steps of this sort occur in a precursor's half-cycle of atomic layer deposition. These molecules and this surface are one of many combinations that were calculated for comparison, and need not be a working process.", "equation": "O–H* + Ti(OMe)₄ → O–Ti(OMe)₃* + MeOH", "notation": "A star marks what is bound to the surface. OMe is methoxo. Ti(OMe)₄ arrives as a monomer. Such compounds can form dimers or chains, and the energies leave out what it takes to part those.", "surface": "α-cristobalite SiO₂(101) with 4.9 single silanols per nm²", "molecules": ["Ti(OMe)₄, tetramethoxotitanium", "MeOH, methanol"], "series": [{"series": "on several surfaces: Ti(OMe)₄ monomer binds at X–H and loses OMe as MeOH", "what_changes": "the surface", "here": "α-cristobalite SiO₂(101) with 4.9 single silanols per nm²"}, {"series": "on α-cristobalite SiO₂(101) with 4.9 single silanols per nm²: M(OMe)₄ binds at O–H and loses OMe as MeOH", "what_changes": "the central atom M", "here": "Ti (monomer)"}, {"series": "on α-cristobalite SiO₂(101) with 4.9 single silanols per nm²: TiL₄ binds at O–H and loses L as HL", "what_changes": "the ligand L", "here": "OMe (monomer)"}, {"series": "on α-cristobalite SiO₂(101) with 4.9 single silanols per nm²: a precursor of Ti binds at O–H and loses OMe as MeOH", "what_changes": "the rest of the precursor", "here": "Ti(OMe)₄ monomer"}], "method": {"slab": "The slab was cut from the bulk crystal, with two sheets of tetrahedra. Its lowest layers are held at the bulk's places, and their cut bonds are capped with H. Its top was annealed with the learned potential PET-MAD-S 1.6, and r²SCAN+rVV10 then chose among several forms. The cell has r²SCAN+rVV10's own lattice constants. For this record DFT relaxed all but the 40 held atoms of the slab's 112 (Si₃₂H₁₆O₆₄), in a periodic cell of 12.86 by 12.86 Å at 99° (1.63 nm²) that is 27.5 Å high. Any DFT that went into making the slab beforehand, as for its lattice constants, was done in our DFT code, another plane-wave PAW code.", "dft": "Plane-wave PAW DFT in VASP 6.6.1, with a cutoff of 500 eV, the Γ point alone, Gaussian smearing of 0.01 eV and a dipole correction. Each gas is one molecule in a box, at the same cutoff. The PAW datasets are VASP's C_GW_new, H_GW, O_GW_new, Si and Ti_sv_GW, whose projectors are applied in real space on slabs. Structures were converged on r²SCAN+rVV10's own forces, to 0.03 eV/Å unless a doubt says otherwise, by our optimiser, in which a learned potential only chooses the next point. Each energy is then a single point from a fresh start, with its total moment held at a whole number. Where a closed shell on a slab had orbitals that polarise easily, or a narrow gap, a start with opposed moments was tried too, and a triplet if that won, if the gap was narrow or, in r²SCAN+rVV10, if one atom had filled and empty levels close together. A molecule with a small gap was tried at other total moments. Other methods began from r²SCAN+rVV10's moments, and on a slab kept an open shell's total. The lowest state is given, and that search can miss a lower one. The values in HSE06-D3(BJ), rev-vdW-DF2 and RPBE are such single points on r²SCAN+rVV10's structures, and not those methods' own minima or saddles. RPBE has no dispersion term, so can put a state that dispersion binds, as it does a large adsorbed molecule, far too high. Short launches in RPBE start each run, seed its spins, and print the charges of r²SCAN+rVV10's orbitals, which they then hold still. Their energies and forces, of which VASP can warn, aren't used.", "search": "Paths were searched with the potential PET-MAD (PET-MAD-S 1.6, learned from r²SCAN without spin), with D3(BJ) added. From 16 choices of reacting atoms it relaxed 261 poses with the bonds half made, tried to climb from 34 of them to saddles, and drove the bonds from 20 other starts, and found 53 paths, repeats included. The choices were of these sorts: at an OH bonded to one Si, with that group's own hydrogen; at an OH bonded to one Si, with the proton of a neighbour, an OH bonded to one Si; at an OH bonded to one Si, with that group's own hydrogen, from a start that also touches an OH bonded to one Si. A second learned potential made 192 further searches for saddles and relaxed 200 poses of the adsorbed gas. 10 of the lowest paths were then tried in DFT. The record gives one that runs downhill from the gas if there is one, and otherwise the lowest, preferring those without side reactions. Each saddle has a negative curvature in DFT, and was followed down on both sides. A lower path, or another reaction altogether, may exist. Any barrier between the gas and the path's start wasn't searched for in DFT.", "clusters": "A value “on a cluster” is the slab's in HSE06-D3(BJ), plus the named method's less HSE06-D3(BJ)'s on C4H20O6Si2Ti, which is cut from each structure around the reacting atoms, with H on its 6 cut bonds. A gas is its own cluster. Those runs are PySCF's, all-electron and scalar-relativistic (X2C), with density fitting and no counterpoise correction. The functionals are in x2c-TZVPPall with added diffuse functions, and the VV10 and rVV10 terms are evaluated on densities that were converged without them. Whatever the cluster leaves out, such as most of a molecule's binding by dispersion, stays the hybrid's. As a test of the cut, the change from r²SCAN+rVV10 to HSE06-D3(BJ) in the reaction energy differs by 0.11 eV between cluster and slab, or 15% of that value. In six other cases, ωB97M-V's values on a cluster lay a mean 0.07 eV (6%) from its values on the whole slab in our DFT code, mostly binding more, and 0.19 eV (25%) for one adsorption.", "zero_point_terms": "They are harmonic, from the vibrations of 12 atoms at and around the reacting bonds, with all the others held. Each is for r²SCAN+rVV10's own states, and needn't suit a method whose value is between others. None is given for a value whose free molecule isn't wholly among those atoms. DFT's are from central differences of 0.03 Å, which soften the turning of an X–H, so that a free H₂'s or HF's reads up to about 200i cm⁻¹. "}, "known_errors": ["This sort of step missed our check against measurements. Against 4 measured apparent activation energies, of silanes with silica's OH and of water with Al–CH₃, with zero-point terms added, r²SCAN+rVV10 was off by 0.27 eV on average (31% of their mean size), and too low in 2. On the same structures the error was 0.26 eV (30%) in HSE06-D3(BJ), 0.28 eV (33%) in rev-vdW-DF2, 0.48 eV (56%) in RPBE. Of 5 differences over 0.3 eV between those cases, r²SCAN+rVV10 had the right sign in 3, and was off by 0.45 eV (55%) on average. One reference was measured in supercritical CO₂, and one is our slope through two measured rates. No barrier of a metal precursor, or on a nitride, was checked. As a rough test of energies, one molecule's ligand exchanges in r²SCAN+rVV10 released this share of a whole cycle's measured heat, which includes the film's condensation: 72% for Al₂O₃. These checks, and any counts of repeated searches, are from calculations in our DFT code, another code. On our DFT code's structures for 81 cases, VASP's barriers and energies differed from that code's by a mean 0.016 eV in r²SCAN+rVV10 (1.4% of their mean size), by 0.009 eV or less in HSE06-D3(BJ) and RPBE (under 1%), and by 0.031 eV in rev-vdW-DF2 (3%). In the 38 quickest of 64 cases that were repeated whole, r²SCAN+rVV10's values differed by a median 0.013 eV (1%). But three of those searches ended with another path or site, and had values up to fourfold, or 1.5 eV, apart.", "In 97 random steps of this kind, searched with one potential, a second search with twice the tries found a path more than 0.1 eV lower, or one with no barrier, in 16, where barriers averaged 0.9 eV. Three slower ones hadn't ended, and neither search can find a mechanism that wasn't among its routes.", "In our DFT code, a finer k-mesh moved barriers and reaction energies by under 0.01 eV on average (under 1%), and by 0.17 eV at most.", "Energies are electronic ones, extrapolated to no smearing, with no zero-point, thermal or entropy terms and no spin–orbit coupling. They hold for this slab and coverage, and the slab's size wasn't varied for this case."], "reacting_bonds": {"site_and_mechanism": "at an OH bonded to one Si, with that group's own hydrogen", "bonds_to_form": ["H102–O120", "Ti113–O98"], "bonds_to_break": ["O98–H102"], "bonds_free_to_break_or_stay": ["Ti113–O120"]}, "outcome": "One saddle was found on the path. The path's largest rise is from the path's end to the products apart.", "values": [{"quantity": "barrier", "definition": "The energy of the saddle less that of the path's start.", "eV": {"r²SCAN+rVV10": 0.02, "HSE06-D3(BJ)": 0.03, "rev-vdW-DF2": 0.01, "RPBE": 0.08, "ωB97M-V on a cluster": 0.05}, "agreement": "The slab's 3 methods with dispersion span 0.02 eV.", "zero_point_term_to_add_eV": {"r²SCAN+rVV10": -0.05}}, {"quantity": "saddle's energy from the gas", "definition": "The energy of the saddle less that of the reactants apart. It's negative where the saddle lies below the gas's level.", "eV": {"r²SCAN+rVV10": -1.15, "HSE06-D3(BJ)": -0.96, "rev-vdW-DF2": -0.91, "RPBE": 0.64, "ωB97M-V on a cluster": -1.05}, "agreement": "The slab's 3 methods with dispersion agree on the sign, and span 0.24 eV, or 21% of r²SCAN+rVV10's value. RPBE, without dispersion, has the opposite sign to r²SCAN+rVV10."}, {"quantity": "reverse barrier", "definition": "The energy of the saddle less that of the path's end.", "eV": {"r²SCAN+rVV10": 0.49, "HSE06-D3(BJ)": 0.55, "rev-vdW-DF2": 0.48, "RPBE": 0.53, "ωB97M-V on a cluster": 0.61}, "agreement": "The slab's 3 methods with dispersion span 0.07 eV, or 14% of r²SCAN+rVV10's value.", "zero_point_term_to_add_eV": {"r²SCAN+rVV10": -0.11}}, {"quantity": "largest rise", "definition": "Each method's own largest rise from one state to a later one, between the reactants and the products, among the states that it calculated. In r²SCAN+rVV10 it's from the path's end to the products apart.", "eV": {"r²SCAN+rVV10": 0.89, "HSE06-D3(BJ)": 0.7, "rev-vdW-DF2": 0.77, "RPBE": 0.64, "ωB97M-V on a cluster": 0.79}, "agreement": "The slab's 3 methods with dispersion span 0.19 eV, or 21% of r²SCAN+rVV10's value.", "zero_point_term_to_add_eV": {"r²SCAN+rVV10": -0.09}}, {"quantity": "adsorption energy", "definition": "The energy of the path's start less that of the reactants apart. It's negative where the gas binds, before it reacts. Only places near the reacting sites were searched.", "eV": {"r²SCAN+rVV10": -1.17, "HSE06-D3(BJ)": -0.99, "rev-vdW-DF2": -0.92, "RPBE": 0.56, "ωB97M-V on a cluster": -1.1}, "agreement": "The slab's 3 methods with dispersion agree on the sign, and span 0.25 eV, or 21% of r²SCAN+rVV10's value. RPBE, without dispersion, has the opposite sign to r²SCAN+rVV10."}, {"quantity": "reaction energy", "definition": "The energy of the products apart less that of the reactants apart. It's negative where the step releases energy. The surface after was relaxed from this path's end, and may not be in its lowest form.", "eV": {"r²SCAN+rVV10": -0.75, "HSE06-D3(BJ)": -0.81, "rev-vdW-DF2": -0.62, "RPBE": 0.14, "ωB97M-V on a cluster": -0.87}, "agreement": "The slab's 3 methods with dispersion agree on the sign, and span 0.19 eV, or 25% of r²SCAN+rVV10's value. RPBE, without dispersion, has the opposite sign to r²SCAN+rVV10."}, {"quantity": "reaction energy to the lowest product found", "definition": "The same equation's energy, to the lowest product of a separate search over sites and conformers, which a learned potential proposed and DFT relaxed. No path to that product was calculated. This case's series take this value. Its route or site, before it relaxed: at an OH bonded to one Si, with the proton of a neighbour, an OH bonded to one Si. In it O98 is bonded to Si74 and Ti113; H102 is bonded to O105; O105 is bonded to H102, Si81 and Ti113; Ti113 is bonded to O130, O120, O98, O125 and O105.", "eV": {"r²SCAN+rVV10": -0.91, "HSE06-D3(BJ)": -0.95, "rev-vdW-DF2": -0.77, "RPBE": -0.02}, "agreement": "The slab's 3 methods with dispersion agree on the sign, and span 0.18 eV, or 20% of r²SCAN+rVV10's value."}, {"quantity": "reaction energy before anything leaves", "definition": "The energy of the path's end less that of the reactants apart.", "eV": {"r²SCAN+rVV10": -1.64, "HSE06-D3(BJ)": -1.51, "rev-vdW-DF2": -1.39, "RPBE": 0.11, "ωB97M-V on a cluster": -1.66}, "agreement": "The slab's 3 methods with dispersion agree on the sign, and span 0.25 eV, or 15% of r²SCAN+rVV10's value. RPBE, without dispersion, has the opposite sign to r²SCAN+rVV10."}, {"quantity": "desorption energy of what leaves", "definition": "The energy of the products apart less that of the path's end. It includes the surface's relaxation afterwards, and no barrier to it was searched for.", "eV": {"r²SCAN+rVV10": 0.89, "HSE06-D3(BJ)": 0.7, "rev-vdW-DF2": 0.77, "RPBE": 0.03, "ωB97M-V on a cluster": 0.79}, "agreement": "The slab's 3 methods with dispersion agree on the sign, and span 0.19 eV, or 21% of r²SCAN+rVV10's value.", "zero_point_term_to_add_eV": {"r²SCAN+rVV10": -0.09}}], "rate_constants": {"about": "log₁₀ of rates in s⁻¹ over one saddle at one site, by harmonic transition-state theory. Each takes its method's energies, and r²SCAN+rVV10's quantum vibrations of the atoms that the zero-point terms cover, with those under 50 cm⁻¹ raised to that. The spread is that of the methods with dispersion. It isn't the whole error, since tunnelling, other paths, anharmonic motion and the other atoms' entropy are left out. None is given where a barrier is too low for the theory, or from a molecule that the method binds by under 3kT. They haven't been checked against measurements, and aren't rates of growth or etching.", "tables": [{"of": "Backwards from the path's end over the saddle. The molecule can desorb instead, so this doesn't rank gases by how readily they react.", "rates": [{"celsius": 100, "log10_per_second": {"r²SCAN+rVV10": 7.2, "HSE06-D3(BJ)": 6.3, "rev-vdW-DF2": 7.3, "RPBE": null, "ωB97M-V on a cluster": 5.5}, "spread_in_decades": 1.8}, {"celsius": 200, "log10_per_second": {"r²SCAN+rVV10": 8.2, "HSE06-D3(BJ)": 7.6, "rev-vdW-DF2": 8.4, "RPBE": null, "ωB97M-V on a cluster": 7.0}, "spread_in_decades": 1.4}, {"celsius": 300, "log10_per_second": {"r²SCAN+rVV10": 9.0, "HSE06-D3(BJ)": 8.4, "rev-vdW-DF2": 9.1, "RPBE": null, "ωB97M-V on a cluster": 7.9}, "spread_in_decades": 1.2}, {"celsius": 400, "log10_per_second": {"r²SCAN+rVV10": 9.5, "HSE06-D3(BJ)": 9.0, "rev-vdW-DF2": 9.5, "RPBE": null, "ωB97M-V on a cluster": 8.6}, "spread_in_decades": 0.9}]}]}, "notes": ["HSE06-D3(BJ)'s exact exchange is on VASP's coarser grid (PRECFOCK = Fast). "], "states": {"about": "All of these are r²SCAN+rVV10's, unless a key names another method. An atom's number is its place in the cell, and a bonded neighbour is any atom within about 1.3 times the sum of the covalent radii, which at a saddle can be a mere contact. Energies count from the surface before the step, with any arriving gas far away. An imaginary wavenumber is from DFT's curvature along a direction that the optimiser's model gave, so its size is roughly a lower limit. Stiff vibrations are the harmonic ones above 1300 cm⁻¹, of the atoms around the reacting bonds alone. A slab's gap and edges are those of the whole thin slab at its k-points, surface states and underside included, so they aren't the material's own. Where a molecule has no bound empty level, its LUMO is a state of its box. The dipole is the whole cell's, and is positive where its positive end is on top. Bader's charges are from VASP's smooth valence density, in basins that critic2 found, and in tests lay up to 0.23 e from those of our DFT code (about 6% of Si's, and 10% of H's). ", "in_order": [{"state": "the surface before the step", "is": "a minimum", "lengths_Å": {"O98–H102": 0.97}, "stiff_vibrations_per_cm": [3706], "bonded_neighbours_Å": {"O98": "H102 0.97, Si74 1.63", "H102": "O98 0.97"}, "bader_charges_e": {"O98": -1.5, "H102": 0.7}, "gap_eV": {"r²SCAN+rVV10": 6.71, "HSE06-D3(BJ)": 7.75}, "band_edges_from_the_vacuum_eV": {"r²SCAN+rVV10": {"highest_filled": -8.31, "lowest_empty": -1.6}, "HSE06-D3(BJ)": {"highest_filled": -9.2, "lowest_empty": -1.44}}, "dipole_e_Å": -0.1}, {"state": "the arriving gas", "is": "a molecule of TiC₄H₁₂O₄", "lengths_Å": {"Ti113–O120": 1.8}, "stiff_vibrations_per_cm": [1463, 1479, 1481, 2975, 3043, 3049], "bonded_neighbours_Å": {"Ti113": "O125 1.80, O130 1.80, O115 1.80, O120 1.80", "O120": "C119 1.40, Ti113 1.80"}, "bader_charges_e": {"Ti113": 2.24, "O120": -1.16}, "homo_lumo_gap_eV": {"r²SCAN+rVV10": 4.83, "HSE06-D3(BJ)": 6.11}}, {"state": "the path's start", "is": "a minimum", "energy_eV": -1.17, "lengths_Å": {"H102–O120": 1.58, "Ti113–O98": 2.45, "O98–H102": 1.01, "Ti113–O120": 2.02}, "stiff_vibrations_per_cm": [1336, 1468, 1475, 1487, 2818, 2989, 3062, 3068], "bonded_neighbours_Å": {"O98": "H102 1.01, Si74 1.63, Ti113 2.45", "H102": "O98 1.01", "Ti113": "O125 1.79, O130 1.79, O115 1.87, O120 2.02, O105 2.30, O98 2.45", "O120": "C119 1.43, Ti113 2.02"}, "bader_charges_e": {"O98": -1.5, "H102": 0.67, "Ti113": 2.27, "O120": -1.21, "sum over the atoms from the gas": 0.09}, "gap_eV": {"r²SCAN+rVV10": 4.25, "HSE06-D3(BJ)": 5.53}, "dipole_e_Å": 0.12, "other_bonds_since_the_reactants": "O105–Ti113 formed"}, {"state": "the saddle", "is": "a saddle", "energy_eV": -1.15, "lengths_Å": {"H102–O120": 1.34, "Ti113–O98": 2.24, "O98–H102": 1.11, "Ti113–O120": 2.11}, "angles_deg": {"O98–H102–O120": 150, "Ti113–O120–H102": 73, "H102–O98–Ti113": 70, "O120–Ti113–O98": 66}, "stiff_vibrations_per_cm": [1475, 1478, 1488, 1777, 2996, 3073, 3079], "bonded_neighbours_Å": {"O98": "H102 1.11, Si74 1.63, Ti113 2.24", "H102": "O98 1.11, Ti113 2.14", "Ti113": "O125 1.79, O130 1.79, O115 1.86, O120 2.11, O98 2.24, O105 2.34, H102 2.14", "O120": "C119 1.43, Ti113 2.11"}, "bader_charges_e": {"O98": -1.5, "H102": 0.64, "Ti113": 2.27, "O120": -1.21}, "gap_eV": {"r²SCAN+rVV10": 4.3, "HSE06-D3(BJ)": 5.59}, "dipole_e_Å": 0.17, "other_bonds_since_the_reactants": "O105–Ti113 formed"}, {"state": "the path's end", "is": "a minimum", "energy_eV": -1.64, "lengths_Å": {"H102–O120": 0.98, "Ti113–O98": 1.92, "O98–H102": 2.32, "Ti113–O120": 2.29}, "stiff_vibrations_per_cm": [1392, 1461, 1480, 1485, 3034, 3123, 3153, 3432], "bonded_neighbours_Å": {"O98": "Si74 1.59, Ti113 1.92", "H102": "O120 0.98", "Ti113": "O130 1.80, O125 1.82, O115 1.86, O98 1.92, O120 2.29, O105 2.52", "O120": "H102 0.98, C119 1.45, Ti113 2.29"}, "bader_charges_e": {"O98": -1.47, "H102": 0.69, "Ti113": 2.29, "O120": -1.26}, "gap_eV": {"r²SCAN+rVV10": 4.38, "HSE06-D3(BJ)": 5.67}, "dipole_e_Å": 0.21, "other_bonds_since_the_reactants": "O105–Ti113 formed"}, {"state": "the surface after the step", "is": "a minimum", "lengths_Å": {"Ti113–O98": 1.85}, "bonded_neighbours_Å": {"O98": "Si74 1.60, Ti113 1.85", "Ti113": "O125 1.79, O130 1.79, O115 1.84, O98 1.85"}, "bader_charges_e": {"O98": -1.45, "Ti113": 2.27}, "gap_eV": {"r²SCAN+rVV10": 4.53, "HSE06-D3(BJ)": 5.82}, "band_edges_from_the_vacuum_eV": {"r²SCAN+rVV10": {"highest_filled": -6.86, "lowest_empty": -2.33}, "HSE06-D3(BJ)": {"highest_filled": -7.67, "lowest_empty": -1.85}}, "dipole_e_Å": 0.21}, {"state": "the leaving gas", "is": "a molecule of CH₄O", "lengths_Å": {"H102–O120": 0.96}, "stiff_vibrations_per_cm": [1368, 1466, 1488, 1501, 2982, 3037, 3104, 3794], "bonded_neighbours_Å": {"H102": "O120 0.96", "O120": "H102 0.96, C119 1.42"}, "bader_charges_e": {"H102": 0.61, "O120": -1.17}, "homo_lumo_gap_eV": {"r²SCAN+rVV10": 6.38, "HSE06-D3(BJ)": 7.04}}]}, "structures": {"about": "Positions in Å of the reacting groups and the atoms that hold them, with the vacuum along +z. The slab is periodic in its plane, so two bonded atoms may be printed a cell apart. The minima and saddles are r²SCAN+rVV10's.", "the path's start": "Si74 1.24 10.59 12.36; O98 1.58 10.98 13.91; H102 2.01 10.17 14.34; O105 4.78 11.52 14.15; Ti113 3.11 11.57 15.74; C114 3.96 14.37 15.37; O115 2.97 13.36 15.22; H116 3.52 15.22 15.91; H117 4.82 14.01 15.94; H118 4.30 14.73 14.39; C119 2.79 8.67 16.24; O120 3.19 9.61 15.23; H121 1.71 8.73 16.41; H122 3.31 8.88 17.18; H123 3.05 7.66 15.91; C124 5.76 11.07 17.00; O125 4.42 11.50 16.95; H126 6.09 11.05 18.05; H127 6.41 11.75 16.44; H128 5.86 10.06 16.58; C129 0.36 12.08 16.66; O130 1.63 11.48 16.74; H131 -0.21 11.82 17.56; H132 -0.18 11.71 15.78; H133 0.45 13.17 16.59", "the saddle": "Si74 1.27 10.60 12.37; O98 1.68 10.96 13.90; H102 2.16 10.07 14.35; O105 4.74 11.54 14.15; Ti113 2.95 11.58 15.65; C114 3.92 14.37 15.39; O115 2.91 13.39 15.22; H116 3.51 15.22 15.95; H117 4.77 13.96 15.94; H118 4.26 14.74 14.42; C119 2.60 8.61 16.13; O120 3.08 9.53 15.15; H121 1.52 8.74 16.28; H122 3.10 8.77 17.09; H123 2.79 7.59 15.79; C124 5.52 10.90 17.01; O125 4.23 11.42 16.88; H126 5.78 10.84 18.07; H127 6.25 11.53 16.50; H128 5.57 9.89 16.58; C129 0.16 12.02 16.47; O130 1.45 11.49 16.63; H131 -0.48 11.67 17.28; H132 -0.27 11.70 15.51; H133 0.20 13.12 16.49", "the path's end": "Si74 1.28 10.65 12.38; O98 1.63 11.28 13.80; H102 2.56 9.17 14.05; O105 4.68 11.65 14.20; Ti113 2.53 11.43 15.49; C114 3.57 14.17 15.93; O115 2.57 13.28 15.47; H116 3.10 15.00 16.47; H117 4.27 13.66 16.60; H118 4.13 14.58 15.08; C119 2.42 8.24 15.80; O120 2.98 9.25 14.93; H121 1.33 8.31 15.81; H122 2.81 8.44 16.80; H123 2.74 7.25 15.46; C124 5.03 10.49 17.01; O125 3.80 11.07 16.75; H126 5.07 10.12 18.04; H127 5.85 11.22 16.89; H128 5.23 9.63 16.34; C129 -0.31 11.32 16.13; O130 1.04 11.05 16.43; H131 -0.94 10.84 16.88; H132 -0.58 10.93 15.14; H133 -0.50 12.40 16.14"}, "run_times": ["search for the step's paths with the learned potential PET-MAD and D3(BJ) (133 atoms): 4,690 s on 16 vCPUs (AMD EPYC).", "first guesses at the step's saddles with the learned potential PET-MAD and D3(BJ) (133 atoms): 537 s on 16 vCPUs (AMD EPYC).", "searches for saddles and their ends with a learned potential, and not DFT, 3 runs (133 atoms): 39 to 290 s each on one shared H100.", "relaxations with a learned potential, and not DFT, 2 runs (127 to 133 atoms): 52 to 64 s each on one shared H100.", "checks of the proposed structures with the learned potential PET-MAD and D3(BJ), 2 runs (133 atoms): 115 to 280 s each on 8 vCPUs (AMD EPYC, Intel Xeon).", "search for the lowest product with the learned potential PET-MAD and D3(BJ) (133 atoms): 687 s on 16 vCPUs (AMD EPYC).", "single points of a molecule or a capped cluster in HSE06-D3(BJ), ωB97M-V, r²SCAN+rVV10, in a triple-zeta basis, in PySCF, 3 runs (6 to 21 atoms): 28 to 154 s each on 8 vCPUs (AMD EPYC).", "single points of a molecule or a capped cluster in HSE06-D3(BJ), ωB97M-V, r²SCAN+rVV10, in a triple-zeta basis, in PySCF, 4 runs (27 to 33 atoms): 259 to 582 s each on 16 vCPUs (AMD EPYC, Intel Xeon)."]}